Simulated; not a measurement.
{"formula": "Ti5Mn4Ag", "space_group": "P4/mmm", "property": "optical response and colour of a metal", "method": {"name": "r²SCAN", "program": "dft", "known_error": "In our tests on 21 metals, its reflectance near 633 nm missed the measured one by 4 percentage points in the median, but by 19 to 28 in copper, TiN and AuAl₂, and in an earlier test by 38 in VN."}, "notes": ["The spectrum is that of independent particles, without local fields or spin–orbit coupling. The free electrons' damping isn't calculated, but taken as 0.1 eV. The transitions between bands are smeared by 0.1 eV, and their lifetimes, which would smooth peaks and dips, are left out.", "A reflectance is a flat surface's at normal incidence, and the colour is that of its mirror reflection in daylight. They and ε are means over polarisations. The film is free-standing and has that mean ε, and the sunlight is AM1.5G. The sphere is far smaller than the wavelength, and a value for a range is a mean over photon energy. The dip is the lowest clear local minimum from 390 to 750 nm, and its place is only rough.", "These are the figures of the magnetic order that is given, and can change much with that order. The plasma energy and colour can be far off if the moments are false.", "The lowest plasmon is taken as the first energy at which ε₁ rises through zero with an ε₂ under 2, or under 5 if that zero is sharp. The strongest peak of energy loss can lie far higher. Over 8 eV ε₁ often grazes zero, so the plasmon can be many eV wide, and another zero could have counted. Its energy hasn't been tested against measurement.", "The remaining notes are on the crystal's structure and ground state.", "r²SCAN can give a metal moments that are too large, or that the real one lacks, and can choose the wrong order."], "caution": "The crystal's structure or ground state is in some doubt; see the notes after the results.", "structure": {"cell": {"a": 2.997, "c": 15.95}, "sites": [["Ti", "1a", 0, 0, 0], ["Ti", "2g", 0, 0, 0.1957], ["Ti", "2g", 0, 0, 0.3747], ["Mn", "2h", 0.5, 0.5, 0.0955], ["Mn", "2h", 0.5, 0.5, 0.289], ["Ag", "1d", 0.5, 0.5, 0.5]], "relaxed_in": "r²SCAN", "starting_structure": "a calculated one from the Alexandria database"}, "values": {"unscreened_plasma_energy_of_free_electrons_eV": 3.64, "least_unscreened_plasma_energy_over_polarisations_eV": 3.3, "polarisation_of_plasmon_and_onset": "across c", "lowest_plasmon_eV": 11.23, "interband_onset_eV": null, "reflectance_percent": {"450 nm": 50, "550 nm": 53, "633 nm": 51, "650 nm": 51}, "permittivity_at_633_nm": {"ε1": 7.7, "ε2": 23}, "dip_in_reflectance": {"wavelength_nm": 670, "reflectance_percent": 50}, "interband_ε2": {"0.5 eV": 69, "0.75 eV": 53, "1 eV": 37, "1.25 eV": 29, "1.5 eV": 24, "2 eV": 24, "3 eV": 22, "5 eV": 8.9}, "colour_CIELAB": {"L*": 78, "a*": -1, "b*": 2, "C*": 3}, "sunlight_absorbed_by_an_opaque_piece_percent": 43, "daylight_through_a_10_nm_film_percent": 19, "width_of_hyperbolic_range_eV": 0.0, "absorption_of_a_small_sphere_in_water_um2_per_um3": {"400 to 700 nm": 11, "700 to 1350 nm": 5.2}, "mean_interband_ε2_from_800_to_2500_nm": 41}, "ground_state": {"method": "r²SCAN", "program": "dft", "energy_above_hull_meV_per_atom": 12, "magnetic_order": "ferrimagnetic", "kind_of_order_is_decided_in_this_method": false}, "notes_on_the_results": {"notes": ["The free electrons' plasma energy is 3.64 eV (3.8 across c and 3.3 along c). The plasmon is given for light polarised across c, where the crystal conducts best. That polarisation's ε₁ first rises through zero at 1.03 eV, but with an ε₂ of 33 that is too damped to count as a plasmon. The lowest zero that is sharp, or has little loss, is the plasmon at 11.23 eV.", "For light polarised across c, the ε₂ of the transitions between bands is already over 1 at 0.3 eV, the lowest energy that is looked at, so no onset is given. A clear window, in which it stays under 1 just above the plasmon, is looked for only where the plasmon lies under 5 eV.", "At 633 nm, depending on the polarisation, it reflects 54% across c and 47% along c, a contrast of 7 points.", "The absorption of a small sphere of it in water has no strong, clear peak between 0.5 and 5 eV, but rises to 50 μm² per μm³ by 5 eV. The sphere's plasmon needs ε₁ near −3.5 and a small ε₂.", "From 1.04 eV to 1.70 eV, ε₁ is negative for one polarisation and positive for another, and that is the widest of several such stretches. But to count as hyperbolic it has to be larger in size than ε₂ in both, and no such range is 0.05 eV wide. Within that stretch it comes nearest at 1.59 eV, where ε is 3.2 + 23i across c and −2.9 + 21i along c.", "The remaining notes are on the crystal's structure and ground state.", "The magnetic order is undecided, since the lowest states are too close to rank with confidence."]}, "run_times": {"this_property": ["r²SCAN single point with independent-particle optics (10 atoms, 576 k-points, 288-point k-mesh for the optics, 162 bands, k·p interpolation between the k-points, spin-polarised): 4.0 min on 4 vCPUs (AMD EPYC)."]}}